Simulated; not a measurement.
{"formula": "Rb2CrVS4", "space_group": "C2/c", "property": "magnetic ground state among collinear orders", "method": {"name": "r²SCAN+rVV10", "program": "dft", "known_error": "On insulators without a U in our tests, it told rightly whether a magnet has a net moment or is an antiferromagnet in 124 of 135, missed measured ordered moments by 0.4 μB on average, and gave an order to 9 of 22 that really have none. Its competing phases and elements may have used any of our builds. Put on one zero, their energies agreed within 0.13 meV per atom in nine of ten, but about one magnetic run in fifty ended in another state."}, "notes": ["The moments are spins alone, and a site's is that within a sphere whose radius is about 0.4 of its atom's shortest bond.", "A label such as S2 counts that element's sites, in the structure's order.", "Without a U, the gap in r²SCAN+rVV10 of a compound with moments on an open d shell can be several times too narrow."], "caution": "Some of these results are doubtful; see the notes after them.", "structure": {"cell": {"a": 13.205, "b": 5.644, "c": 13.317, "beta": 119.63}, "sites": [["Rb", "8f", 0.1737, 0.1472, 0.1018], ["Cr", "4e", 0, 0.8898, 0.25], ["V", "4e", 0, 0.3931, 0.25], ["S", "8f", 0.0528, 0.3602, 0.6509], ["S", "8f", 0.147, 0.1535, 0.3567]], "relaxed_in": "r²SCAN+rVV10", "starting_structure": "a calculated one from the Alexandria database"}, "values": {"magnetic_order": "antiferromagnetic", "kind_of_order_is_decided_in_this_method": true, "net_moment_μB_per_formula_unit": 0.0, "site_moments_μB": {"Cr": [2.6, -2.6], "V": [1.01, -1.01], "S2": [0.07, -0.07]}, "list_of_orders": [{"order": "the ground state's order (spins opposed in half of the Cr–V pairs at 2.82 Å, 3/4 of the Cr–Cr pairs at 6.81 Å and 1/4 of the Cr–V pairs at 6.81 Å)", "energy_meV_per_magnetic_atom": -30}, {"order": "spins opposed in half of the Cr–V pairs at 2.82 Å, 3/4 of the Cr–Cr pairs at 6.81 Å and half of the Cr–V pairs at 6.81 Å", "energy_meV_per_magnetic_atom": -29}, {"order": "spins opposed in half of the Cr–V pairs at 2.82 Å, 3/4 of the Cr–Cr pairs at 6.81 Å and 3/4 of the Cr–V pairs at 6.81 Å", "energy_meV_per_magnetic_atom": -29}, {"order": "parallel spins", "energy_meV_per_magnetic_atom": 0}]}, "ground_state": {"method": "r²SCAN+rVV10", "program": "dft", "energy_above_hull_meV_per_atom": 104}, "notes_on_the_results": {"notes": ["By their coarse meshes of k-points, the list's energies can be several meV off.", "The crystal's relaxation began in space group Fddd with 16 atoms in the primitive cell, and didn't keep that symmetry.", "Spins are opposed in all of the Cr–V pairs at 2.80 Å and in none at 2.84 Å.", "This is the lowest state found from 18 collinear starts. The list's distances and energies, per Cr or V atom, are from rougher runs with fewer k-points, on one structure from earlier in the search, far from the final one. With the two compared states relaxed and with the full k-points, this state lies 13.9 meV per Cr or V atom below parallel spins. The list leaves out further states, from −29 up. In the list, the state at 0 is a metal."]}}